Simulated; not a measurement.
{"formula": "Ba3NdRu2O9", "space_group": "P6_3/m", "property": "band gap", "method": {"name": "HSE06, without phonons or spin–orbit coupling", "program": "our DFT code", "known_error": "In our one test on a magnet of a 4d or 5d metal HSE06's gap was about 2 eV wider than the measured one, and in 44 magnetic insulators of 3d metals it missed by 0.7 eV on average."}, "notes": ["Whether the gap is direct is judged in the zone of the magnetic cell, which is twice as large as the crystal's primitive cell and folds its bands.", "Real 4f levels can lie within the gap, and absorb light below it.", "The remaining notes are on the crystal's structure and ground state.", "Nd is calculated as trivalent, with its 4f electrons held in the core, so their moment and levels are left out. Its PAW file is pslibrary's, regenerated with an added f projector that was set by agreement with VASP.", "r²SCAN can choose the wrong magnetic order, or give one to a crystal that really has none."], "caution": "The crystal's structure or ground state is in some doubt; see the notes after the results.", "values": {"band_gap_eV": 1.47, "gap_type": "indirect", "least_direct_gap_eV": 1.61}, "structure": {"cell": {"a": 5.962, "c": 14.855}, "sites": [["Ba", "2a", 0, 0, 0.25], ["Ba", "4f", "1/3", "2/3", 0.1068], ["Nd", "2b", 0, 0, 0], ["Ru", "4f", "1/3", "2/3", 0.664], ["O", "6h", 0.4928, 0.0224, 0.25], ["O", "12i", 0.1574, 0.3558, 0.5936]], "relaxed_in": "r²SCAN", "starting_structure": "a measured one from the Crystallography Open Database"}, "ground_state": {"method": "r²SCAN", "program": "our DFT code", "energy_above_hull_meV_per_atom": 0, "band_gap_eV": 0.61, "magnetic_order_without_4f_moments": "antiferromagnetic"}, "notes_on_the_results": {"notes": ["The remaining notes are on the crystal's structure and ground state.", "The crystal's relaxation began in space group C2/c with 30 atoms in the primitive cell, and ended within 0.03 Å of the higher symmetry of space group P6_3/m.", "The ground state leaves out spin–orbit coupling, which is strong on Ru, and can change or remove the moments, and with them the order and any gap."]}, "run_times": {"this_property": ["Our DFT code, HSE06 single point with band energies (60 atoms, 6 k-points, bands at 7 k-points, spin-polarised): 27 min on 32 vCPUs (AMD EPYC)."]}}